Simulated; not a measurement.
{"material": "amorphous Ti₀.₉Mg₀.₁O₁.₉ on InP", "family": "amorphous insulators on silicon, germanium and other cubic channels", "design": {"channel": "InP", "host": "Ti", "guest": "Mg", "share": 0.1, "nitrogen": 0}, "what": "one periodic stack of amorphous Ti₀.₉Mg₀.₁O₁.₉ and InP(001), with two interfaces", "formula": "In48Mg5Ti45O107P40", "method": "A stack is periodic, with two abrupt interfaces on InP(001), and has no native oxide, interlayer, hydrogen or fixed charge. Both of the channel's faces end in In. The insulator has just enough extra anions to take the electrons of the faces' cut bonds. The insulator was melted and quenched between the faces by the learned potential PET-MAD, with every mass set to 25 u, under restraints that keep the channel whole, its back bonds free of anions, the anions apart and the film unpolarised. Then r²SCAN relaxed it for up to about eight steps at one k-point, with the channel's inner planes held, and lined up the two sides by the potentials at their atoms. The insulator's edges are medians over 6 cells of the glass alone, which PET-MAD quenched and r²SCAN relaxed. They are from PBE0 with 1/ε∞ of exact exchange, in one snapshot of PET-MAD's zero-point and 300 K vibrations. The channel's edges are HSE06's at r²SCAN's lattice, with the valence edge raised as spin–orbit coupling raises r²SCAN's. The code is our DFT code, but for the channel's lattice and spin–orbit shift and the glass's ε∞, which are VASP's.", "check_against_measurements": {"summary": "This method failed its check, against internal photoemission from one group on 12 channels and photoemission from seven groups on silicon. Between channels, a change in the insulator's conduction edge over the channel's valence edge was 0.68 eV off (root mean square), where 0.5 was allowed and predicting no change gives 0.70. A change of insulator was 0.69 eV off for electrons, against 0.64, and 0.87 for holes, against 0.92. Without silica, both were about twice as far off as predicting no change. Against internal photoemission, the conduction edges of insulators other than silica lay 0.5 eV too low on silicon, on average, and 0.5 eV too high on germanium. Barriers for holes were 0.7 eV too high on average, and Al₂O₃'s and HfO₂'s on silicon 0.9 to 2.3 eV too high. Nine of the alloy channels weren't compared, SiGe among them. The channel's gap, which the barrier for electrons subtracts, is unchecked, as are the density, the permittivity and the bonds.", "properties": {}}, "caveats": ["The potential feels no long-range field, and it sets where the ions near the interface end up, and so the interface's dipole. Melting eight pairs again in r²SCAN moved their mean barriers by up to 0.7 eV, and the standard errors leave that out.", "A stack has a gap if r²SCAN gives it over 0.3 eV at its one k-point. The others are averaged in, and the mean is unsound if they are the majority.", "By our own rule, a cell is partly crystallised if its cations' strongest Bragg peak is over half a perfect crystal's. Glassy ones have 0.15 to 0.4 of it, and some lie between.", "The hybrid's gaps of these glasses can miss those of real films by about 2 eV either way. Silica's is 9.9 eV against a measured 8.9 (Afanas'ev and Stesmans, 2000)."], "this_stack": {"electron_barrier_ev": 1.139, "hole_barrier_ev": 2.182, "r2scan_gap_at_one_k_point_ev": 1.581}, "mean_of_all_stacks": {"electron_barrier_ev": 1.153, "hole_barrier_ev": 2.168, "percent_with_a_gap": 100.0}, "partly_crystallised": false, "strongest_bragg_peak_of_the_cations": 0.247, "mean_atom_of_the_channel_faces": {"bonds_to_insulator_anions": 2.562, "bonds_to_insulator_cations": 0.375, "bonds_along_the_face": 0.0, "share_with_under_four_bonds": 0.062}, "largest_force_left_ev_angstrom": 0.097, "quench_ps": 13.8, "structure_from_learned_potential": {"lattice_angstrom": [[11.81, 0.0, 0.0], [0.0, 11.81, 0.0], [0.0, 0.0, 32.351]], "sites_fractional": [["In", 0.0226, 0.9784, 0.4601], ["In", 0.2129, 0.235, 0.4667], ["In", 0.0299, 0.5336, 0.4504], ["In", 0.2787, 0.7562, 0.4561], ["In", 0.4896, 0.9966, 0.4441], ["In", 0.7115, 0.212, 0.4578], ["In", 0.5217, 0.5135, 0.4537], ["In", 0.7432, 0.7487, 0.461], ["P", 0.1222, 0.3708, 0.4131], ["P", 0.3593, 0.1364, 0.4106], ["P", 0.135, 0.8636, 0.4092], ["P", 0.3838, 0.6198, 0.4096], ["P", 0.6274, 0.3655, 0.4118], ["P", 0.8831, 0.1187, 0.4188], ["P", 0.6275, 0.8652, 0.4087], ["P", 0.8749, 0.6329, 0.4105], ["In", 0.9947, 0.2477, 0.3672], ["In", 0.2502, 0.0011, 0.3654], ["In", 0.9993, 0.7515, 0.3644], ["In", 0.2497, 0.4942, 0.3661], ["In", 0.494, 0.2473, 0.3654], ["In", 0.7548, 0.9996, 0.3675], ["In", 0.501, 0.7488, 0.3632], ["In", 0.7547, 0.5, 0.3665], ["P", 0.125, 0.125, 0.3194], ["P", 0.375, 0.375, 0.3194], ["P", 0.125, 0.625, 0.3194], ["P", 0.375, 0.875, 0.3194], ["P", 0.625, 0.125, 0.3194], ["P", 0.875, 0.375, 0.3194], ["P", 0.625, 0.625, 0.3194], ["P", 0.875, 0.875, 0.3194], ["In", 0.0, 0.0, 0.2738], ["In", 0.25, 0.25, 0.2738], ["In", 0.0, 0.5, 0.2738], ["In", 0.25, 0.75, 0.2738], ["In", 0.5, 0.0, 0.2738], ["In", 0.75, 0.25, 0.2738], ["In", 0.5, 0.5, 0.2738], ["In", 0.75, 0.75, 0.2738], ["P", 0.125, 0.375, 0.2282], ["P", 0.375, 0.125, 0.2282], ["P", 0.125, 0.875, 0.2282], ["P", 0.375, 0.625, 0.2282], ["P", 0.625, 0.375, 0.2282], ["P", 0.875, 0.125, 0.2282], ["P", 0.625, 0.875, 0.2282], ["P", 0.875, 0.625, 0.2282], ["In", 0.0, 0.25, 0.1825], ["In", 0.25, 0.0, 0.1825], ["In", 0.0, 0.75, 0.1825], ["In", 0.25, 0.5, 0.1825], ["In", 0.5, 0.25, 0.1825], ["In", 0.75, 0.0, 0.1825], ["In", 0.5, 0.75, 0.1825], ["In", 0.75, 0.5, 0.1825], ["P", 0.125, 0.125, 0.1369], ["P", 0.375, 0.375, 0.1369], ["P", 0.125, 0.625, 0.1369], ["P", 0.375, 0.875, 0.1369], ["P", 0.625, 0.125, 0.1369], ["P", 0.875, 0.375, 0.1369], ["P", 0.625, 0.625, 0.1369], ["P", 0.875, 0.875, 0.1369], ["In", 0.9921, 0.0095, 0.0895], ["In", 0.2511, 0.2483, 0.0869], ["In", 0.0021, 0.4989, 0.0915], ["In", 0.2426, 0.7596, 0.0905], ["In", 0.4932, 0.0059, 0.0902], ["In", 0.7508, 0.2508, 0.0877], ["In", 0.5042, 0.4941, 0.0914], ["In", 0.7541, 0.7482, 0.0923], ["P", 0.1253, 0.3832, 0.0412], ["P", 0.3716, 0.1192, 0.0376], ["P", 0.1119, 0.8824, 0.0436], ["P", 0.3801, 0.631, 0.0507], ["P", 0.6295, 0.3813, 0.0409], ["P", 0.8668, 0.122, 0.0376], ["P", 0.6349, 0.8877, 0.0509], ["P", 0.8748, 0.6196, 0.0482], ["In", 0.9909, 0.2602, 0.9969], ["In", 0.2291, 0.9942, 0.9912], ["In", 0.9732, 0.7584, 0.0001], ["In", 0.2572, 0.5201, 0.0023], ["In", 0.5113, 0.249, 0.9959], ["In", 0.7243, 0.9941, 0.9896], ["In", 0.5343, 0.7349, 0.0129], ["In", 0.7568, 0.5107, 0.993], ["O", 0.6984, 0.8326, 0.5227], ["O", 0.0267, 0.4779, 0.6951], ["O", 0.1345, 0.8436, 0.6212], ["O", 0.6009, 0.6937, 0.9133], ["O", 0.6421, 0.8519, 0.6119], ["Ti", 0.9612, 0.5337, 0.5591], ["O", 0.0655, 0.7026, 0.5666], ["O", 0.5777, 0.9021, 0.8344], ["O", 0.8034, 0.5983, 0.5531], ["O", 0.5755, 0.4173, 0.6724], ["O", 0.7463, 0.2245, 0.7973], ["O", 0.715, 0.3657, 0.5283], ["O", 0.9601, 0.1939, 0.7503], ["Ti", 0.1452, 0.7077, 0.8339], ["O", 0.9956, 0.6548, 0.8273], ["O", 0.1559, 0.6357, 0.4821], ["Ti", 0.1193, 0.2176, 0.6648], ["O", 0.4376, 0.9811, 0.9032], ["O", 0.0974, 0.6998, 0.8962], ["O", 0.8383, 0.3593, 0.7306], ["O", 0.3691, 0.8969, 0.4723], ["O", 0.0057, 0.9572, 0.5335], ["Ti", 0.692, 0.3973, 0.7137], ["O", 0.4728, 0.274, 0.9288], ["Ti", 0.6822, 0.9113, 0.6622], ["O", 0.1502, 0.3105, 0.7097], ["O", 0.4275, 0.5345, 0.7946], ["O", 0.4614, 0.5114, 0.8926], ["O", 0.9711, 0.2415, 0.6674], ["Ti", 0.9138, 0.5599, 0.7894], ["O", 0.9827, 0.57, 0.6206], ["O", 0.4872, 0.6151, 0.6359], ["O", 0.958, 0.5131, 0.5059], ["O", 0.9408, 0.1479, 0.5897], ["O", 0.6326, 0.4559, 0.5921], ["Ti", 0.434, 0.5919, 0.56], ["Ti", 0.6812, 0.5202, 0.5338], ["O", 0.3825, 0.7018, 0.7121], ["O", 0.2034, 0.6157, 0.6599], ["O", 0.4677, 0.202, 0.6953], ["O", 0.2044, 0.7222, 0.7791], ["O", 0.001, 0.4305, 0.7805], ["Ti", 0.6358, 0.2983, 0.5745], ["Ti", 0.0752, 0.6919, 0.634], ["Ti", 0.1025, 0.8628, 0.5639], ["O", 0.0013, 0.2717, 0.9217], ["O", 0.1488, 0.2971, 0.6174], ["Mg", 0.5336, 0.1203, 0.9157], ["O", 0.2446, 0.3264, 0.9143], ["O", 0.6229, 0.419, 0.8435], ["O", 0.8697, 0.3809, 0.9719], ["O", 0.3869, 0.4035, 0.983], ["O", 0.7159, 0.4812, 0.9243], ["O", 0.7251, 0.7956, 0.695], ["O", 0.3128, 0.6696, 0.5906], ["O", 0.3757, 0.0629, 0.6197], ["O", 0.7863, 0.036, 0.5422], ["O", 0.8144, 0.7267, 0.8858], ["O", 0.4401, 0.8122, 0.9668], ["Ti", 0.7422, 0.6923, 0.7375], ["Ti", 0.7959, 0.099, 0.596], ["O", 0.9256, 0.4905, 0.8858], ["O", 0.6849, 0.6743, 0.9844], ["Ti", 0.2799, 0.9579, 0.883], ["O", 0.7325, 0.0551, 0.7332], ["O", 0.4441, 0.0272, 0.5388], ["O", 0.78, 0.2754, 0.8841], ["O", 0.512, 0.4804, 0.5183], ["O", 0.3519, 0.8432, 0.6516], ["Ti", 0.9411, 0.6447, 0.8949], ["Ti", 0.2522, 0.9757, 0.6289], ["O", 0.976, 0.7125, 0.6727], ["Ti", 0.6308, 0.548, 0.6404], ["O", 0.3853, 0.7534, 0.8885], ["O", 0.1422, 0.1456, 0.9702], ["O", 0.886, 0.8584, 0.476], ["O", 0.1289, 0.2785, 0.5287], ["O", 0.5261, 0.0918, 0.7722], ["O", 0.8447, 0.863, 0.9706], ["O", 0.5839, 0.6522, 0.5588], ["O", 0.578, 0.6401, 0.8384], ["O", 0.7378, 0.7836, 0.7823], ["Ti", 0.4269, 0.8666, 0.7106], ["O", 0.7851, 0.013, 0.642], ["Ti", 0.1999, 0.643, 0.5368], ["Ti", 0.9058, 0.5618, 0.6756], ["Mg", 0.0752, 0.1192, 0.5489], ["O", 0.2019, 0.0889, 0.8883], ["O", 0.671, 0.5907, 0.4798], ["Mg", 0.2929, 0.8764, 0.7936], ["O", 0.6523, 0.8897, 0.9358], ["O", 0.3572, 0.0006, 0.8282], ["O", 0.4069, 0.7435, 0.8043], ["Ti", 0.2175, 0.7128, 0.9339], ["Ti", 0.6138, 0.5513, 0.8901], ["O", 0.7696, 0.5409, 0.7978], ["O", 0.6155, 0.12, 0.968], ["O", 0.1955, 0.0031, 0.5743], ["O", 0.7348, 0.6506, 0.6259], ["Ti", 0.5875, 0.7813, 0.7972], ["O", 0.2817, 0.5711, 0.9403], ["Ti", 0.1463, 0.21, 0.9193], ["O", 0.2097, 0.8204, 0.5275], ["O", 0.9482, 0.3876, 0.5749], ["O", 0.1716, 0.0712, 0.6605], ["O", 0.3262, 0.2393, 0.5582], ["Ti", 0.4044, 0.6393, 0.8511], ["O", 0.3571, 0.6456, 0.5163], ["O", 0.3491, 0.3464, 0.4784], ["Ti", 0.8469, 0.8978, 0.5304], ["O", 0.5345, 0.2504, 0.5316], ["O", 0.8376, 0.4294, 0.6485], ["Ti", 0.3342, 0.6385, 0.7628], ["Ti", 0.9948, 0.3399, 0.7361], ["Ti", 0.9018, 0.315, 0.6208], ["O", 0.25, 0.5195, 0.7392], ["O", 0.7299, 0.5539, 0.695], ["Ti", 0.4548, 0.321, 0.6627], ["Mg", 0.6163, 0.0073, 0.5328], ["Ti", 0.6769, 0.2715, 0.8435], ["O", 0.3187, 0.9284, 0.7361], ["O", 0.6034, 0.4035, 0.7572], ["Ti", 0.7136, 0.7434, 0.58], ["O", 0.8933, 0.6279, 0.7377], ["O", 0.322, 0.404, 0.6665], ["Ti", 0.4494, 0.1366, 0.5776], ["Ti", 0.5056, 0.8358, 0.9194], ["O", 0.859, 0.8137, 0.5766], ["O", 0.5989, 0.64, 0.7566], ["O", 0.5718, 0.1538, 0.8566], ["O", 0.3469, 0.4508, 0.566], ["Ti", 0.7518, 0.7583, 0.9387], ["O", 0.1974, 0.856, 0.8463], ["O", 0.2336, 0.8908, 0.9345], ["Ti", 0.5876, 0.5192, 0.7947], ["O", 0.7601, 0.2536, 0.6081], ["O", 0.4972, 0.2828, 0.6101], ["O", 0.1408, 0.7012, 0.9799], ["Ti", 0.5815, 0.1073, 0.7206], ["O", 0.6811, 0.2369, 0.708], ["Ti", 0.803, 0.1875, 0.7464], ["Ti", 0.3487, 0.6867, 0.6471], ["Ti", 0.2005, 0.3548, 0.5682], ["O", 0.2544, 0.6031, 0.8452], ["Ti", 0.5064, 0.0348, 0.8243], ["Ti", 0.3794, 0.3974, 0.9275], ["Ti", 0.199, 0.4671, 0.693], ["Mg", 0.2926, 0.9744, 0.5184], ["O", 0.6187, 0.1194, 0.5817], ["O", 0.6225, 0.0751, 0.4768], ["O", 0.5305, 0.8531, 0.7525], ["O", 0.9027, 0.656, 0.9497], ["O", 0.5491, 0.9764, 0.6855], ["O", 0.1577, 0.0767, 0.4902], ["Ti", 0.8685, 0.3727, 0.9144], ["O", 0.1407, 0.5053, 0.556], ["Ti", 0.416, 0.3482, 0.5271]]}, "structure_after_r2scan": {"lattice_angstrom": [[11.81, 0.0, 0.0], [0.0, 11.81, 0.0], [0.0, 0.0, 32.351]], "sites_fractional": [["In", 0.0174, 0.9776, 0.4613], ["In", 0.206, 0.2332, 0.4674], ["In", 0.0157, 0.5298, 0.4499], ["In", 0.2759, 0.7569, 0.4549], ["In", 0.482, 0.9962, 0.4454], ["In", 0.7097, 0.2049, 0.4555], ["In", 0.5229, 0.5127, 0.4529], ["In", 0.7384, 0.7517, 0.4614], ["P", 0.1173, 0.3703, 0.414], ["P", 0.3546, 0.1371, 0.4116], ["P", 0.1313, 0.8652, 0.4098], ["P", 0.3818, 0.6186, 0.4098], ["P", 0.6266, 0.3633, 0.4117], ["P", 0.8819, 0.1164, 0.4185], ["P", 0.6222, 0.8677, 0.4096], ["P", 0.8674, 0.6348, 0.4103], ["In", 0.9938, 0.2465, 0.3668], ["In", 0.2489, 0.0003, 0.3654], ["In", 0.9981, 0.7501, 0.3646], ["In", 0.2473, 0.4925, 0.3664], ["In", 0.4915, 0.2455, 0.3655], ["In", 0.7524, 0.9975, 0.3671], ["In", 0.4996, 0.7478, 0.3632], ["In", 0.7522, 0.4983, 0.3659], ["P", 0.125, 0.125, 0.3194], ["P", 0.375, 0.375, 0.3194], ["P", 0.125, 0.625, 0.3194], ["P", 0.375, 0.875, 0.3194], ["P", 0.625, 0.125, 0.3194], ["P", 0.875, 0.375, 0.3194], ["P", 0.625, 0.625, 0.3194], ["P", 0.875, 0.875, 0.3194], ["In", 0.0, 0.0, 0.2738], ["In", 0.25, 0.25, 0.2738], ["In", 0.0, 0.5, 0.2738], ["In", 0.25, 0.75, 0.2738], ["In", 0.5, 0.0, 0.2738], ["In", 0.75, 0.25, 0.2738], ["In", 0.5, 0.5, 0.2738], ["In", 0.75, 0.75, 0.2738], ["P", 0.125, 0.375, 0.2282], ["P", 0.375, 0.125, 0.2282], ["P", 0.125, 0.875, 0.2282], ["P", 0.375, 0.625, 0.2282], ["P", 0.625, 0.375, 0.2282], ["P", 0.875, 0.125, 0.2282], ["P", 0.625, 0.875, 0.2282], ["P", 0.875, 0.625, 0.2282], ["In", 0.0, 0.25, 0.1825], ["In", 0.25, 0.0, 0.1825], ["In", 0.0, 0.75, 0.1825], ["In", 0.25, 0.5, 0.1825], ["In", 0.5, 0.25, 0.1825], ["In", 0.75, 0.0, 0.1825], ["In", 0.5, 0.75, 0.1825], ["In", 0.75, 0.5, 0.1825], ["P", 0.125, 0.125, 0.1369], ["P", 0.375, 0.375, 0.1369], ["P", 0.125, 0.625, 0.1369], ["P", 0.375, 0.875, 0.1369], ["P", 0.625, 0.125, 0.1369], ["P", 0.875, 0.375, 0.1369], ["P", 0.625, 0.625, 0.1369], ["P", 0.875, 0.875, 0.1369], ["In", 0.9924, 0.0092, 0.0898], ["In", 0.251, 0.2486, 0.0872], ["In", 0.0032, 0.4977, 0.0917], ["In", 0.2429, 0.7592, 0.0911], ["In", 0.493, 0.0061, 0.0906], ["In", 0.751, 0.2506, 0.088], ["In", 0.5032, 0.4945, 0.0917], ["In", 0.7546, 0.7476, 0.0928], ["P", 0.1265, 0.3831, 0.0413], ["P", 0.3718, 0.1198, 0.038], ["P", 0.1138, 0.8826, 0.0445], ["P", 0.3794, 0.6314, 0.0514], ["P", 0.6299, 0.3824, 0.042], ["P", 0.8671, 0.122, 0.0384], ["P", 0.6367, 0.8889, 0.0524], ["P", 0.8756, 0.6191, 0.0492], ["In", 0.9926, 0.2589, 0.9983], ["In", 0.232, 0.9944, 0.993], ["In", 0.9749, 0.7588, 0.002], ["In", 0.2535, 0.5245, 0.0026], ["In", 0.5127, 0.2497, 0.9978], ["In", 0.7254, 0.9945, 0.9911], ["In", 0.5352, 0.7361, 0.0152], ["In", 0.7569, 0.5104, 0.9948], ["O", 0.6917, 0.834, 0.5239], ["O", 0.0262, 0.4807, 0.698], ["O", 0.1325, 0.8411, 0.6226], ["O", 0.5998, 0.6953, 0.9159], ["O", 0.6312, 0.8532, 0.6125], ["Ti", 0.9518, 0.5388, 0.5601], ["O", 0.0548, 0.7025, 0.5677], ["O", 0.5803, 0.9043, 0.8373], ["O", 0.7961, 0.6027, 0.5543], ["O", 0.5796, 0.4162, 0.6735], ["O", 0.7481, 0.231, 0.8013], ["O", 0.708, 0.3734, 0.5325], ["O", 0.9624, 0.1996, 0.7545], ["Ti", 0.1441, 0.7113, 0.8366], ["O", 0.994, 0.6578, 0.8306], ["O", 0.1386, 0.6403, 0.4795], ["Ti", 0.1171, 0.2227, 0.6662], ["O", 0.4379, 0.9834, 0.9073], ["O", 0.0961, 0.7012, 0.899], ["O", 0.8425, 0.3663, 0.7349], ["O", 0.3649, 0.8948, 0.4751], ["O", 0.9983, 0.9594, 0.536], ["Ti", 0.6994, 0.3988, 0.7136], ["O", 0.4749, 0.2772, 0.9312], ["Ti", 0.6755, 0.9129, 0.6616], ["O", 0.1493, 0.3134, 0.7117], ["O", 0.43, 0.5361, 0.7967], ["O", 0.4632, 0.5151, 0.895], ["O", 0.9691, 0.2423, 0.669], ["Ti", 0.9137, 0.5634, 0.7922], ["O", 0.9797, 0.5681, 0.6228], ["O", 0.4945, 0.6308, 0.6503], ["O", 0.9513, 0.5142, 0.5072], ["O", 0.9313, 0.1551, 0.5912], ["O", 0.6201, 0.4622, 0.5945], ["Ti", 0.4228, 0.5957, 0.5573], ["Ti", 0.6719, 0.5252, 0.5352], ["O", 0.3755, 0.711, 0.7182], ["O", 0.204, 0.6177, 0.6617], ["O", 0.4724, 0.2051, 0.6989], ["O", 0.2012, 0.7285, 0.7824], ["O", 0.0059, 0.4359, 0.7844], ["Ti", 0.629, 0.3072, 0.5779], ["Ti", 0.0733, 0.6903, 0.6357], ["Ti", 0.094, 0.8632, 0.5659], ["O", 0.0014, 0.2691, 0.9249], ["O", 0.143, 0.3074, 0.6198], ["Mg", 0.5336, 0.1226, 0.9181], ["O", 0.2446, 0.3279, 0.9193], ["O", 0.6198, 0.4206, 0.8456], ["O", 0.8699, 0.3802, 0.9741], ["O", 0.3886, 0.4096, 0.985], ["O", 0.7152, 0.4847, 0.9267], ["O", 0.7236, 0.8015, 0.6956], ["O", 0.3307, 0.6739, 0.5951], ["O", 0.3698, 0.0645, 0.6211], ["O", 0.7793, 0.0395, 0.5433], ["O", 0.8102, 0.7206, 0.8879], ["O", 0.441, 0.8152, 0.9696], ["Ti", 0.7429, 0.6997, 0.7382], ["Ti", 0.7846, 0.1033, 0.5969], ["O", 0.9295, 0.4886, 0.8893], ["O", 0.6859, 0.6754, 0.9867], ["Ti", 0.2836, 0.9588, 0.8858], ["O", 0.7347, 0.0597, 0.7394], ["O", 0.437, 0.0326, 0.5396], ["O", 0.7762, 0.2756, 0.8882], ["O", 0.5042, 0.4832, 0.5172], ["O", 0.3474, 0.8499, 0.6562], ["Ti", 0.9407, 0.6435, 0.8966], ["Ti", 0.2468, 0.9776, 0.6305], ["O", 0.9765, 0.7118, 0.6748], ["Ti", 0.628, 0.5552, 0.6444], ["O", 0.3855, 0.7577, 0.8908], ["O", 0.1442, 0.1463, 0.973], ["O", 0.8814, 0.8593, 0.4779], ["O", 0.1212, 0.279, 0.531], ["O", 0.5266, 0.096, 0.7747], ["O", 0.8447, 0.8623, 0.9727], ["O", 0.5731, 0.654, 0.561], ["O", 0.5787, 0.6436, 0.8404], ["O", 0.7398, 0.7889, 0.7838], ["Ti", 0.4236, 0.8729, 0.7143], ["O", 0.7778, 0.017, 0.6432], ["Ti", 0.1818, 0.6463, 0.5323], ["Ti", 0.9053, 0.5599, 0.6771], ["Mg", 0.0672, 0.1196, 0.5503], ["O", 0.2064, 0.0896, 0.8919], ["O", 0.6655, 0.5948, 0.4814], ["Mg", 0.2914, 0.8794, 0.7967], ["O", 0.6536, 0.8894, 0.9386], ["O", 0.3606, 0.9998, 0.8318], ["O", 0.4066, 0.7459, 0.8072], ["Ti", 0.217, 0.7147, 0.9361], ["Ti", 0.6158, 0.5542, 0.8918], ["O", 0.7735, 0.5413, 0.8045], ["O", 0.6154, 0.1202, 0.9703], ["O", 0.1881, 0.003, 0.576], ["O", 0.7317, 0.6551, 0.6268], ["Ti", 0.5901, 0.7839, 0.7993], ["O", 0.2838, 0.5746, 0.9408], ["Ti", 0.1484, 0.21, 0.9221], ["O", 0.1994, 0.8196, 0.529], ["O", 0.9365, 0.3936, 0.577], ["O", 0.1658, 0.0742, 0.6615], ["O", 0.3204, 0.2438, 0.5608], ["Ti", 0.4055, 0.6428, 0.8539], ["O", 0.3385, 0.6482, 0.5152], ["O", 0.3392, 0.3448, 0.4804], ["Ti", 0.8388, 0.9004, 0.5317], ["O", 0.5285, 0.2544, 0.5354], ["O", 0.8344, 0.4256, 0.6532], ["Ti", 0.3303, 0.6413, 0.7666], ["Ti", 0.9986, 0.3451, 0.7402], ["Ti", 0.8983, 0.3132, 0.6218], ["O", 0.2462, 0.5228, 0.7421], ["O", 0.73, 0.5594, 0.6965], ["Ti", 0.4562, 0.3227, 0.666], ["Mg", 0.609, 0.0117, 0.5336], ["Ti", 0.675, 0.2744, 0.8471], ["O", 0.3188, 0.9376, 0.7403], ["O", 0.6127, 0.4112, 0.7577], ["Ti", 0.7064, 0.7457, 0.5809], ["O", 0.8896, 0.631, 0.7407], ["O", 0.3244, 0.4076, 0.6707], ["Ti", 0.4437, 0.1404, 0.5791], ["Ti", 0.5067, 0.8376, 0.9222], ["O", 0.8501, 0.8188, 0.5787], ["O", 0.6034, 0.6442, 0.7594], ["O", 0.5722, 0.1542, 0.8592], ["O", 0.3419, 0.455, 0.5666], ["Ti", 0.7523, 0.757, 0.9412], ["O", 0.1976, 0.8581, 0.8499], ["O", 0.2339, 0.89, 0.9374], ["Ti", 0.588, 0.5208, 0.7966], ["O", 0.7519, 0.2576, 0.6111], ["O", 0.4918, 0.2827, 0.6134], ["O", 0.1426, 0.695, 0.9827], ["Ti", 0.5869, 0.1088, 0.7236], ["O", 0.6879, 0.2383, 0.7108], ["Ti", 0.8057, 0.1933, 0.7506], ["Ti", 0.3505, 0.6933, 0.651], ["Ti", 0.1943, 0.3586, 0.569], ["O", 0.2551, 0.6069, 0.847], ["Ti", 0.509, 0.0363, 0.8263], ["Ti", 0.3813, 0.4005, 0.9303], ["Ti", 0.1997, 0.4713, 0.695], ["Mg", 0.2853, 0.9749, 0.5199], ["O", 0.6124, 0.1187, 0.584], ["O", 0.6153, 0.0763, 0.4776], ["O", 0.5291, 0.8572, 0.7557], ["O", 0.9047, 0.6574, 0.9514], ["O", 0.5506, 0.9802, 0.6885], ["O", 0.1511, 0.0766, 0.4922], ["Ti", 0.8714, 0.3704, 0.9172], ["O", 0.1351, 0.5088, 0.5563], ["Ti", 0.4097, 0.3506, 0.528]]}, "definitions": "The barrier for holes is the channel's valence edge less the insulator's, and that for electrons is the insulator's conduction edge less the channel's. By our own rule, the glass's valence edge passes over one filled level for every 20 anions, which in oxides usually puts it 0.2 to 0.7 eV under the highest, and with nitrogen can put it further. Its conduction edge passes over up to as many empty levels that are spread over fewer than ten atoms.", "run_times": ["r²SCAN and HSE06 on the channel's crystal in our DFT code (8 atoms): 28 s on 16 vCPUs (AMD EPYC).", "melt, quench and vibrations of the glass with PET-MAD, 6 runs (107 atoms): 1,479 to 1,655 s each on 4 vCPUs (Intel Xeon).", "r²SCAN relaxation of the glass in our DFT code, 6 runs (107 atoms): 259 to 1,138 s each on 16 vCPUs (Intel Xeon).", "levels of the glass in our DFT code, once with HSE06 and twice with dielectric-dependent PBE0, 6 runs (107 atoms): 349 to 669 s each on 16 vCPUs (AMD EPYC, Intel Xeon).", "melt and quench of the insulator on the channel with PET-MAD, 10 runs (245 atoms): 713 to 1,335 s each on 16 vCPUs (AMD EPYC, Intel Xeon).", "r²SCAN relaxation of the stack in our DFT code, 10 runs (245 atoms): 206 to 483 s each on 16 vCPUs (AMD EPYC, Intel Xeon)."]}